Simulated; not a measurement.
{"formula": "Ni2AsSe3", "space_group": "P-3m1", "property": "orbital make-up of the electronic states", "method": {"name": "r²SCAN+rVV10, with Löwdin's projections of the states", "program": "our DFT code", "known_error": "In our tests on 61 crystals, our DFT code and VASP agreed within 0.05 eV on a centre and 1 point on a share nine times in ten, but another choice of orbitals often changes a share by 10 to 60% of itself, and typically moves a centre by 0.1 eV, or by 0.3 for an early metal's d and 0.7 for a metal's p."}, "notes": ["Our DFT code projects the states on free atoms' orbitals, made orthogonal by Löwdin's method, and our own script averages over energy, so counts and shares are approximate.", "A shell's centre is the mean energy of the middle 80% of its filled states, over all its element's atoms, and its marks are the means around their 10% and 90% points. Its count includes its share of the bonds, so a formally empty shell has one too.", "Energies are from the Fermi level, and states are counted down to −12 eV, or −17 for As 4s, As 4p and Se 4p. A shell may have gaps between its marks, so its centre is a mean and needn't be a level. Weight in a distant band can pull a mark far out, and the centre too.", "Densities of states are of both spins, and are converged to about 5%, except beside narrow peaks and in dips. Those at the Fermi level are averaged over about 0.1 eV, so beside a steep edge they take in its tail.", "The rest of the states lies in shells that aren't named, such as most elements' outer s, or in no orbital, as between the atoms. Most metals' empty p shells aren't projected on, so their neighbours' counts and shares take in part of that weight.", "These states are calculated without spin–orbit coupling, which would split Se 4p."], "structure": {"cell": {"a": 7.128, "c": 4.752}, "sites": [["Ni", "1a", 0, 0, 0], ["Ni", "3e", 0.5, 0, 0], ["As", "2d", "1/3", "2/3", 0.2661], ["Se", "6i", 0.1718, 0.8282, 0.7521]], "relaxed_in": "r²SCAN+rVV10", "starting_structure": "a calculated one from the Alexandria database"}, "values": {"filled_shells": {"Ni 3d": {"electrons_per_atom": 8.7, "centre_eV": -2.68, "lower_mark_eV": -4.5, "upper_mark_eV": -1.5}, "As 4s": {"electrons_per_atom": 1.9, "centre_eV": -10.79, "lower_mark_eV": -12.0, "upper_mark_eV": -5.1}, "As 4p": {"electrons_per_atom": 3.3, "centre_eV": -3.27, "lower_mark_eV": -7.0, "upper_mark_eV": -0.4}, "Se 4p": {"electrons_per_atom": 4.3, "centre_eV": -3.95, "lower_mark_eV": -6.4, "upper_mark_eV": -1.2}}, "states_at_the_fermi_level_per_eV_per_atom": 0.49, "mean_states_per_eV_per_atom_in_ranges_from_the_fermi_level": {"−1.5 to 0 eV": 0.5, "−0.3 to 0 eV": 0.46, "0 to 0.3 eV": 0.44, "0 to 1.5 eV": 0.52}, "shares_at_the_fermi_level_percent": {"Se 4p": 39, "Ni 3d": 29, "As 4p": 25, "As 4s": 1, "the rest": 6}, "states_at_the_fermi_level_per_eV_per_atom_of_its_element": {"Ni 3d": 0.43, "As 4s": 0.031, "As 4p": 0.74, "Se 4p": 0.38}}, "ground_state": {"method": "r²SCAN+rVV10", "program": "our DFT code", "energy_above_hull_meV_per_atom": 76, "magnetic_order": "none"}, "notes_on_the_results": {"notes": ["Within 1.5 eV of the Fermi level the density of states, per eV and atom and averaged over about 0.1 eV, is highest (0.96) at −1.35 eV. Within 1.5 eV of the Fermi level it is lowest (0.22) at −0.90 eV."]}, "run_times": {"this_property": ["Our DFT code, r²SCAN+rVV10 single point with density of states (12 atoms, 288 k-points, 1,694-point k-mesh for the density of states): 45 s on 16 vCPUs (Intel Xeon)."]}}